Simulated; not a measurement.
{"formula": "CeCmCl5", "space_group": "P2_1/m", "property": "Bader charges", "method": {"name": "r²SCAN+U (U = 1 eV on Ce), with Bader's analysis of the density", "program": "our DFT code", "known_error": "In our tests on over 100 crystals, our DFT code's and VASP's mean charges of an element differed by 0.01 e in the median, and by about 0.3 e at most, in perchlorates, where our DFT code's match a calculation with all the electrons."}, "notes": ["A Bader charge is not an oxidation state: in a salt it's usually smaller, and in an alloy it also counts how the atoms share the space.", "Our own script averages the atoms' charges, and gives any maximum of the density on a bond between two like atoms of a non-metal or metalloid to those atoms.", "The values leave out spin–orbit coupling.", "The remaining notes are on the crystal's structure and ground state.", "Nearly all the compounds of Cm from which the hull is built are copies of like elements' compounds, so a missing competing phase is likelier than usual.", "In our tests on UO₂, CeO₂ and CeF₃, the gap in r²SCAN+U was about 1 to 3 eV too narrow (against the measured gaps in Chen and Kaltsoyannis, J. Phys. Chem. C 126, 11426, 2022; Lukens et al., Chemical Science, 2023; and Itoh et al., Journal of Luminescence, 2009).", "r²SCAN+U can choose the wrong magnetic order, or give one to a crystal that really has none."], "structure": {"cell": {"a": 7.335, "b": 4.085, "c": 12.664, "beta": 91.47}, "sites": [["Ce", "2e", 0.0623, 0.25, 0.3349], ["Cm", "2e", 0.5741, 0.25, 0.8423], ["Cl", "2e", 0.1525, 0.25, 0.5675], ["Cl", "2e", 0.3182, 0.25, 0.0134], ["Cl", "2e", 0.6554, 0.25, 0.6281], ["Cl", "2e", 0.6668, 0.25, 0.2242], ["Cl", "2e", 0.9526, 0.25, 0.829]], "relaxed_in": "r²SCAN+U (U = 1 eV on Ce)", "starting_structure": "a guess, made by putting other elements into another crystal's structure, with its cell estimated from like compounds, by learned potentials and a fit to DFT's volumes"}, "values": {"mean_charges_e": {"Ce": 1.83, "Cm": 1.83, "Cl": -0.73}, "mean_basin_volumes_Å3": {"Ce": 21.5, "Cm": 20.6, "Cl": 28.8}}, "ground_state": {"method": "r²SCAN+U", "program": "our DFT code", "energy_above_hull_meV_per_atom": 10, "magnetic_order": "antiferromagnetic"}, "run_times": {"this_property": ["Our DFT code, r²SCAN+U single point with Bader charges (14 atoms, 120 k-points, spin-polarised): 3.2 min on 16 vCPUs (Intel Xeon)."]}}